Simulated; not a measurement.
{"formula": "Y3Pt4Si4", "space_group": "Immm", "property": "relaxed structure and formation energy", "method": {"name": "r²SCAN", "program": "our DFT code", "known_error": "On alloys and other crystals with few anions or none in our tests, it missed measured formation enthalpies by 0.05 eV per atom and volumes by 1.5% on average. Its competing phases and elements may have used any of our builds. Put on one zero, their energies agreed within 0.13 meV per atom in nine of ten, but about one magnetic run in fifty ended in another state."}, "notes": ["A learned potential took the relaxation's first steps, and DFT finished it. No distortion of lower symmetry was looked for, except any that an order of spins or orbitals brings, so the crystal may be unstable against one.", "The values with spin–orbit coupling rest on a further run, with no atom moved. All the others leave it out. In our tests on six compounds, our DFT code and VASP differed by 0.01 eV per atom on average in the coupling's effect on the formation energy.", "The hull is built from a list of measured and predicted phases of these elements, in the same method. Most of those were relaxed by a learned potential and then loosely by DFT, which in a few left the potential's cell as it was.", "In our tests the cohesive energies of 22 transition metals missed by 0.4 eV per atom on average, and a compound carries its elements' errors in proportion.", "The states at the Fermi level are averaged over about 0.1 eV.", "A label such as Y1 counts that element's sites, in the structure's order.", "The formation energy is relative to hcp Y (ferromagnetic in r²SCAN, unlike the real metal; the moments lower that metal by about 40 meV per Y atom), fcc Pt and diamond Si."], "caution": "Some of these results are doubtful; see the notes after them.", "structure": {"cell": {"a": 4.136, "b": 6.959, "c": 13.501}, "sites": [["Y", "2a", 0, 0, 0], ["Y", "4j", 0.5, 0, 0.376], ["Pt", "8l", 0, 0.2979, 0.3278], ["Si", "4h", 0, 0.1823, 0.5], ["Si", "4i", 0, 0, 0.222]], "relaxed_in": "r²SCAN", "before_relaxation": {"source": "a guess, made by putting other elements into a known structure and scaling its cell", "space_group": "Immm", "cell": {"a": 4.163, "b": 6.992, "c": 13.693}, "sites": [["Y", "2a", 0, 0, 0], ["Y", "4j", 0.5, 0, 0.3733], ["Pt", "8l", 0, 0.3037, 0.325], ["Si", "4h", 0, 0.1878, 0.5], ["Si", "4i", 0, 0, 0.2197]]}}, "values": {"formation_energy_eV_per_atom": -1.17, "energy_above_hull_meV_per_atom": 66, "cohesive_energy_eV_per_atom": 6.06, "band_gap_eV": 0.0, "states_at_fermi_level_per_eV_per_atom": 0.31, "unenhanced_sommerfeld_coefficient_mJ_per_K2_per_mol_of_atoms": 0.74, "density_g_per_cm3": 9.91, "volume_Å3_per_atom": 17.66, "magnetic_order": "none", "formation_energy_with_spin_orbit_eV_per_atom": -1.156, "band_gap_with_spin_orbit_eV": 0.0, "states_at_fermi_level_with_spin_orbit_per_eV_per_atom": 0.31, "dimensions_of_bonding": 3, "is_polar": false, "nearest_neighbours_Å": {"Pt–Si": 2.46, "Y–Si": 2.93}, "neighbours": {"Y1": "6 Si (2 at 3.00 and 4 at 3.03 Å) and 8 Pt at 3.41 Å", "Y2": "6 Si (2 at 2.93 and 4 at 2.95 Å), 6 Pt (4 at 3.00 and 2 at 3.09 Å) and 1 Y at 3.35 Å", "Pt": "4 Si (1 at 2.46, 1 at 2.52 and 2 at 2.59 Å), 3 Pt (1 at 2.81 and 2 at 3.02 Å) and 5 Y (2 at 3.00, 1 at 3.09 and 2 at 3.41 Å)", "Si1": "2 Pt at 2.46 Å, 1 Si at 2.54 Å and 6 Y (4 at 2.95 and 2 at 3.03 Å)", "Si2": "6 Pt (2 at 2.52 and 4 at 2.59 Å) and 3 Y (2 at 2.93 and 1 at 3.00 Å)"}, "lowest_mixture_of_other_formulas": [{"formula": "YPtSi", "space_group": "Pmmn", "share_of_atoms": 0.545, "formation_energy_eV_per_atom": -1.292, "structure_is_by_analogy": true}, {"formula": "YPt2Si2", "space_group": "P4/nmm", "share_of_atoms": 0.455, "formation_energy_eV_per_atom": -1.167, "structure_is_from": "the Materials Project"}], "energy_above_that_mixture_meV_per_atom": 66}, "notes_on_the_results": {"notes": ["Another structure of this formula, one from Alexandria in space group Immm too but with its atoms arranged differently, lies 51 meV per atom below the crystal. That structure has a formation energy of −1.221 eV per atom and 18.5 Å³ per atom, and is listed with 11 atoms in its primitive cell. On its own mesh of k-points, that structure's gap is zero in r²SCAN.", "No lower state came from starting with parallel spins."]}, "run_times": {"relaxation_and_ground_state": ["The learned potential PET-MAD, first guess at the structure, which DFT may not use (11 atoms): 23 s on 4 vCPUs (Intel Xeon).", "Our DFT code, r²SCAN single point, 5 runs (11 atoms): from 10 s (48 k-points, spin-polarised) to 25 s (480 k-points) on 4 vCPUs (Intel Xeon), summing to 79 s.", "Our DFT code, r²SCAN relaxation (11 atoms, 192 k-points, 6 steps): 8 s on 16 vCPUs (Intel Xeon).", "Our DFT code, r²SCAN single point with band energies (11 atoms, 240 k-points, bands at 193 k-points): 11 s on 16 vCPUs (Intel Xeon).", "Our DFT code, r²SCAN single point with density of states (11 atoms, 135 k-points, 1,080-point k-mesh for the density of states): 11 s on 16 vCPUs (Intel Xeon).", "Our DFT code, r²SCAN+SOC single point with density of states (11 atoms, 135 k-points, 1,080-point k-mesh for the density of states): 48 s on 16 vCPUs (Intel Xeon).", "Together these used 28 vCPU-minutes."]}}